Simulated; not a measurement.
{"formula": "NdAuSb", "space_group": "P6_3/mmc", "property": "surface energy and work function", "of": {"face": "(1 0 -1 4)", "termination": "Au, with Sb at 1.34 Å beneath it as cut"}, "method": {"name": "r²SCAN on a slab", "program": "our DFT code"}, "notes": ["The cut isn't flat, but goes round some atoms.", "The cut breaks 14.9 Nd–Au (3.05 to 3.81 Å), 11.2 Nd–Sb (3.25 to 3.56 Å) and 5.6 Au–Sb (2.81 Å) bonds per nm², for the two new faces together.", "The slab is bare and stoichiometric. A learned potential (PET-OMat) chose its cut and starting positions, from which r²SCAN relaxed it.", "The values leave out spin–orbit coupling.", "The remaining notes are on the crystal's structure and ground state.", "Nd is calculated as trivalent, with its 4f electrons held in the core, so their moment and levels are left out. Its PAW file is pslibrary's, regenerated with an added f projector that was set by agreement with VASP.", "The ground state's values with spin–orbit coupling are our DFT code's without it, plus the changes that VASP finds in r²SCAN, since our DFT code can't add it with our PAW files that hold 4f electrons in the core."], "caution": "Some of these results are doubtful; see the notes after them.", "structure": {"cell": {"a": 4.621, "c": 16.819}, "sites": [["Nd", "2a", 0, 0, 0], ["Nd", "2b", 0, 0, 0.25], ["Au", "4f", "1/3", "2/3", 0.1618], ["Sb", "4f", "1/3", "2/3", 0.6103]], "relaxed_in": "r²SCAN", "starting_structure": "a measured one from the Crystallography Open Database", "slab": {"atoms": 48, "thickness_A": 11.6, "surface_cell": {"a": 4.62, "b": 23.22, "gamma": 90.0}}}, "values": {"surface_energy_J_per_m2": null, "work_function_eV": null}, "ground_state": {"method": "r²SCAN", "program": "our DFT code", "energy_above_hull_meV_per_atom": 2, "magnetic_order_without_4f_moments": "none"}, "notes_on_the_results": {"notes": ["More than 3.5 Å below the face, neighbouring atoms move 0.9 Å against each other as the slab relaxes, so it may no longer be a piece of this crystal. So its figures are unreliable, and none is given as a value.", "The remaining notes are on the crystal's structure and ground state.", "The ground state's bands, in r²SCAN, touch or overlap only slightly, and that functional can close a real gap."], "on_the_method": {"known_error": "None applies, since it gives no value."}}, "run_times": {"this_property": ["The learned potential PET-OMat, first guess at the structure, which DFT may not use (12 atoms): 11 s on 4 vCPUs (AMD EPYC).", "The learned potential PET-OMat, screening and relaxations of candidate slabs, 3 runs (at most 112 atoms): from 38 s (1 face) to 5.5 min (14 faces) on 16 vCPUs, summing to 8.2 min.", "Our DFT code, r²SCAN relaxation in a fixed cell, 6 runs (cell with vacuum): from 19 s (12 atoms, 64 k-points, 6 steps) to 3.9 min (72 atoms, 12 k-points, 6 steps) on 16 vCPUs (AMD EPYC), summing to 12 min.", "Our DFT code, r²SCAN single point, 9 runs: from 46 s (12 atoms, 816 k-points) to 3.2 min (72 atoms, 24 k-points, cell with vacuum) on 16 vCPUs (AMD EPYC), summing to 15 min.", "Our DFT code, r²SCAN single point, 2 runs (12 atoms): 46 s (576 k-points) and 64 s (144 k-points, cell with vacuum) on 4 vCPUs (AMD EPYC).", "Together these used 9.5 vCPU-hours.", "These runs were for 6 cuts of its faces together."]}}